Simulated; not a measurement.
{"formula": "La3NbO7", "space_group": "Cmcm", "property": "electric field gradients and quadrupole couplings", "method": {"name": "r²SCAN", "program": "dft", "known_error": "In our tests on 74 crystals, 83 quadrupole couplings of various elements lay typically 10% from the measured ones, and within 25% four times in five, though small ones can be far off."}, "notes": ["The gradients are for atoms at rest. Vzz is the tensor's principal value of largest size. A coupling is the size of eQVzz/h, for the isotope's tabulated quadrupole moment Q (Stone, IAEA, INDC(NDS)-0833, 2021). A site's number counts its element's sites in the structure's order.", "The remaining notes are on the crystal's structure and ground state.", "A measured crystal that otherwise matches it is reported with a distortion to a lower symmetry, which the calculated one lacks.", "In a wide-gap oxide of Ti, V, Nb, Ta, Mo or W, the gap in r²SCAN is typically 0 to 15% below the measured edge of absorption, by our tests."], "caution": "Some of these results are doubtful; see the notes after them.", "structure": {"cell": {"a": 11.194, "b": 7.56, "c": 7.785}, "sites": [["La", "4a", 0, 0, 0], ["La", "8g", 0.2257, 0.3004, 0.25], ["Nb", "4b", 0, 0.5, 0], ["O", "4c", 0, 0.435, 0.25], ["O", "8g", 0.1301, 0.0254, 0.25], ["O", "16h", 0.1244, 0.3149, 0.534]], "relaxed_in": "r²SCAN", "starting_structure": "a calculated one from the Materials Project"}, "values": {"sites": {"La1": {"Vzz_1e21_V_per_m2": -20.1, "asymmetry": 0.89, "isotope": "139La", "quadrupole_coupling_size_MHz": 100.0, "highest_NQR_line_MHz": 19.6}, "La2": {"Vzz_1e21_V_per_m2": 19.3, "asymmetry": 0.88, "isotope": "139La", "quadrupole_coupling_size_MHz": 96.3, "highest_NQR_line_MHz": 18.9}, "Nb": {"Vzz_1e21_V_per_m2": 5.56, "asymmetry": 0.42, "Vzz_axis": "along c", "isotope": "93Nb", "quadrupole_coupling_size_MHz": 43.0, "highest_NQR_line_MHz": 7.07}, "O1": {"Vzz_1e21_V_per_m2": -2.02, "asymmetry": 0.04, "isotope": "17O", "quadrupole_coupling_size_MHz": 1.25, "highest_NQR_line_MHz": 0.375}, "O2": {"Vzz_1e21_V_per_m2": -1.26, "asymmetry": 0.94, "isotope": "17O", "quadrupole_coupling_size_MHz": 0.781, "highest_NQR_line_MHz": 0.209}, "O3": {"Vzz_1e21_V_per_m2": 1.24, "asymmetry": 0.84, "isotope": "17O", "quadrupole_coupling_size_MHz": 0.769, "highest_NQR_line_MHz": 0.209}}}, "ground_state": {"method": "r²SCAN", "program": "dft", "energy_above_hull_meV_per_atom": 0, "magnetic_order": "none"}, "notes_on_the_results": {"notes": ["By Löwdin's projections, Nb's d orbitals hold 3.04 electrons, and dxy + dx²−y² − (dxz + dyz)/2 − dz² is +0.05, with z along the axis of Vzz. These counts move charge from anions to cations, so they compare only between sites with like neighbours, and to about 0.03 electron. A positive imbalance makes Vzz more positive, but uneven p orbitals, which aren't counted, often outweigh it.", "Where the asymmetry is near 1, Vzz's sign and axis say little."]}, "run_times": {"this_property": ["r²SCAN single point with electric field gradients (22 atoms, 128 k-points): 17 s on 4 vCPUs (AMD EPYC).", "r²SCAN single point (22 atoms, 128 k-points): 34 s on 4 vCPUs (AMD EPYC).", "Together these used 3.4 vCPU-minutes."]}}